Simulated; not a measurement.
{"material": "P6₃/mcm Ti₅Si₃(10-10) on I4₁md NbAs(001)", "family": "joints between two conductors", "design": {"substrate": "NbAs", "film": "Ti5Si3", "fit": 1}, "method": "One abrupt interface between two stoichiometric slabs in vacuum, at 0 K, with the film strained to the substrate. Indices are on the axes of each space group's standard setting. Each crystal was relaxed beforehand in r²SCAN+rVV10 in VASP. The learned potential PET-MAD ranked its faces and endings, and with D3 chose the arrangement, and but for magnetic metals and some other magnets set the film's thinning and inner displacements and each slab's far face, which DFT holds as they are. On earlier builds of our DFT code (PAW, 480 eV, dipole correction), r²SCAN+rVV10 first relaxed up to 6 Å on each side of the interface, and the same atoms of each slab alone, for up to three pairs of endings. The reported pair is the one that then had the highest work of separation less the cost of its two cuts, which is the potential's less what the bare slabs gain in DFT. The (001) of NbAs is cut with its metal outermost. Wherever its bare slab's outer plane isn't yet wholly of As, the method starts that slab again with its outer bilayer slid and turned over, so that each Nb lies over an atom of As in the next bilayer, and each As over one of Nb. The film is then joined to the substrate again. PET-MAD, with D3, tries 48 placings of the two relaxed slabs as rigid bodies, and r²SCAN+rVV10 relaxes the best. That cell ends 0.33 J/m² below the first, so it's reported, and its positions from the learned potential are that placing's. In the reported joined cell, NbAs's outer plane is wholly of As. The other bare slab is the search's own, and may not be its lowest.", "check_against_measurements": {"summary": "The works were compared with published values for 30 pairs. The 6 pairs of solid elements, whose values rest on estimated surface energies, were 0.27 J/m² off (root mean square), but the 24 of a metal on a carbide, nitride or boride, mostly measured as liquid drops and then raised by 28% (the median by which the solid metals' calculated surface energies exceed their liquids' measured surface tensions), were 1.3 J/m² too high on average, and their differences hardly beat predicting none (1.15 against 1.26 J/m²). The work functions of 41 faces, nearly all of elements, were 0.31 eV off, and 0.11 eV too low on average. Works between other compounds, and the distance, are unchecked. About a fifth of the library was added after this comparison: most of its magnets, ordered alloys and semimetals, every crystal of over 24 atoms, and those with Pr, Nd or a noble gas.", "properties": {"work of separation": {"bar": "missed, with an error in a change of 1.18 J/m², against a bar of 0.45 and 1.44 for predicting no change", "least_change_taken_as_resolved": "1.45 J/m²"}, "contact potential": {"bar": "missed, with an error in a change of 0.41 eV, against a bar of 0.30 and 0.82 for predicting no change", "least_change_taken_as_resolved": "0.45 eV"}}}, "warnings": ["Nothing tests how far the two crystals would react in time, or whether this interface could be grown. Other faces, endings or oxygen contents can give very different values."], "caution": "Some of these results are doubtful; see the notes after them.", "substrate": {"formula": "NbAs", "space_group": "I4_1md", "lattice_lengths_A": [3.454, 3.454, 11.718], "face": "(001)", "cells_in_the_ending": 1, "outer_planes_before_relaxing": "Nb, As at 1.0 Å, Nb at 2.9 Å", "on_the_relaxed_bare_face": "each element's outermost atom lies at a depth of 0.0 Å for As and 1.0 Å for Nb", "bare_work_function_eV": 4.45}, "film": {"formula": "Ti5Si3", "space_group": "P6_3/mcm", "lattice_lengths_A": [7.44, 7.44, 5.104], "face": "(10-10)", "cells_in_the_ending": 1, "outer_planes_before_relaxing": "Ti₂, Ti₂ at 0.5 Å, Si₂ at 0.9 Å, Si₂ at 2.3 Å", "on_the_relaxed_bare_face": "each element's outermost atom lies at a depth of 0.0 Å for Ti and 0.8 Å for Si", "note": "The lattice lengths are the unstrained crystal's, and the bare levels the strained film's.", "bare_work_function_eV": 4.04}, "fit": "2 cells of Ti₅Si₃(10-10) on 6 of NbAs(001), with [0001] along [1-10], in 71.6 Å² and 112 atoms; the film is strained by −1.5% and −4.3% in the plane and +1.7% along its normal", "values": {"work_of_separation_J_per_m2": 3.41, "shortest_distance_across_A": 2.51, "contact_potential_eV": -0.42}, "standard_errors": {}, "definitions": {"work_of_separation_J_per_m2": "The energy to part the interface into two relaxed slabs, with the film still strained.", "shortest_distance_across_A": "The shortest distance between an atom of the substrate and one of the film.", "contact_potential_eV": "The film's work function less the substrate's, on the bare faces that join."}, "search": ["the learned potential PET-MAD, with D3's dispersion, relaxed 30 placings of 3 pairs of endings, and has a work of separation of 5.11 J/m² for the first joined cell, against its own bare slabs", "NbAs ends, before relaxing and in one cell of its face, in Nb, As at 1.0 Å, Nb at 2.9 Å", "Ti₅Si₃ ends, before relaxing and in one cell of its face, in Ti₂, Ti₂ at 0.5 Å, Si₂ at 0.9 Å, Si₂ at 2.3 Å"], "other_endings": ["ranked 0.57 J/m² behind, before the first pair was started again, was the pair with Ti₅Si₃ ending in Si₂, Ti₂ at 0.4 Å, Ti₂ at 0.9 Å, Ti₂Si₂ at 2.5 Å", "ranked 0.69 J/m² behind, before the first pair was started again, was the pair with Ti₅Si₃ ending in Ti₂Si₂, Ti₂ at 1.6 Å, Ti₂ at 2.1 Å, Si₂ at 2.5 Å", "only the first pair of endings was started again, so the others' values aren't given"], "bonding": "shortest distance across 2.51 Å (Ti–As, the film's atom first); contacts within 1.17 times their covalent radii and 0.7 Å of both atoms' shortest: Ti–As 16.8 per nm² at 2.51–2.64 Å", "structure": {"cell_A": [[3.454, 3.454, 0.0], [-10.361, 10.361, 0.0], [0.0, 0.0, 35.84]], "symbols": "As Nb As Nb As Nb As Nb As Nb As Nb As Nb As Nb As Nb As Nb As Nb As Nb As Nb As Nb As Nb As Nb As Nb As Nb As Nb As Nb As Nb As Nb As Nb As Nb Ti Ti Si Si Ti Ti Ti Ti Si Si Si Si Ti Ti Ti Ti Ti Ti Si Si Ti Ti Ti Ti Si Si Si Si Ti Ti Ti Ti Ti Ti Si Si Ti Ti Ti Ti Si Si Si Si Ti Ti Ti Ti Ti Ti Si Si Ti Ti Ti Ti Si Si Si Si Ti Ti Ti Ti", "substrate_atoms": 48, "positions_from_the_learned_potential_A": [[-5.18, 8.63, 6.5], [-3.45, 10.35, 7.43], [-6.91, 8.63, 9.43], [-5.18, 6.9, 10.4], [-3.45, 10.36, 12.33], [-5.18, 8.63, 13.29], [-5.18, 8.63, 16.1], [0.0, 3.45, 15.08], [-5.18, 12.08, 6.5], [-6.91, 10.35, 7.43], [-6.91, 12.08, 9.43], [-5.18, 10.36, 10.4], [-6.91, 10.36, 12.33], [-5.18, 12.08, 13.29], [-5.18, 12.08, 16.1], [-3.45, 6.9, 15.08], [-1.73, 5.17, 6.5], [0.0, 6.9, 7.43], [-3.45, 5.17, 9.43], [-1.73, 3.45, 10.4], [0.0, 6.9, 12.33], [-1.73, 5.18, 13.29], [1.73, 5.18, 16.1], [-6.91, 10.36, 15.08], [-1.73, 8.63, 6.5], [-3.45, 6.9, 7.43], [-3.45, 8.63, 9.43], [-1.73, 6.9, 10.4], [-3.45, 6.9, 12.33], [-1.73, 8.63, 13.29], [-1.73, 5.18, 16.1], [-3.45, 10.36, 15.08], [-8.64, 12.08, 6.5], [-6.91, 13.81, 7.43], [0.0, 1.72, 9.43], [-8.63, 10.36, 10.4], [-6.91, 13.81, 12.33], [-8.63, 12.08, 13.29], [-1.73, 8.63, 16.1], [-6.91, 13.81, 15.08], [1.72, 5.17, 6.5], [0.0, 3.45, 7.43], [0.0, 5.17, 9.43], [1.73, 3.45, 10.4], [0.0, 3.45, 12.33], [1.73, 5.18, 13.29], [-8.63, 12.08, 16.1], [0.0, 6.9, 15.08], [-2.1, 7.28, 29.17], [-6.53, 8.24, 29.17], [-3.98, 9.14, 29.34], [-4.66, 6.38, 29.34], [-5.38, 10.55, 27.7], [-3.25, 4.98, 27.7], [-4.32, 7.76, 27.14], [-2.59, 9.49, 27.15], [-6.77, 8.49, 26.71], [-1.86, 7.04, 26.71], [-4.47, 9.64, 25.34], [-4.17, 5.89, 25.34], [-6.91, 10.35, 24.92], [-5.18, 12.08, 24.92], [-5.84, 7.55, 24.41], [-2.8, 7.97, 24.41], [-4.7, 9.87, 22.77], [-3.94, 5.66, 22.77], [-1.4, 6.57, 22.77], [-7.23, 8.95, 22.77], [-2.8, 7.97, 21.17], [-5.83, 7.55, 21.17], [-1.73, 5.17, 20.59], [0.0, 6.9, 20.59], [-4.18, 5.9, 20.22], [-4.45, 9.62, 20.22], [-1.87, 7.05, 18.8], [-6.76, 8.48, 18.8], [-4.32, 7.76, 18.38], [-2.59, 9.49, 18.38], [-3.29, 5.01, 17.99], [-5.34, 10.51, 17.99], [-7.28, 12.46, 29.17], [-1.35, 3.06, 29.17], [1.2, 3.96, 29.34], [0.52, 1.2, 29.34], [-0.2, 5.37, 27.7], [-8.43, 10.16, 27.7], [0.86, 2.58, 27.14], [2.59, 4.31, 27.15], [-1.59, 3.31, 26.71], [-7.04, 12.22, 26.71], [0.71, 4.46, 25.34], [-9.35, 11.07, 25.34], [-1.73, 5.17, 24.92], [0.0, 6.9, 24.92], [-0.66, 2.37, 24.41], [2.38, 2.79, 24.41], [0.48, 4.69, 22.77], [-9.12, 10.84, 22.77], [-6.58, 11.75, 22.77], [-2.05, 3.77, 22.77], [2.38, 2.79, 21.17], [-0.65, 2.37, 21.17], [-6.91, 10.35, 20.59], [-5.18, 12.08, 20.59], [-9.36, 11.08, 20.22], [0.73, 4.44, 20.22], [-7.06, 12.23, 18.8], [-1.58, 3.3, 18.8], [0.86, 2.58, 18.38], [2.59, 4.31, 18.38], [-8.47, 10.19, 17.99], [-0.16, 5.34, 17.99]], "relaxed_positions_A": [[-5.18, 8.63, 6.5], [-3.45, 10.35, 7.43], [-6.91, 8.63, 9.43], [-5.18, 6.9, 10.4], [-3.45, 10.35, 12.34], [-5.18, 8.62, 13.3], [-5.26, 8.62, 16.11], [0.05, 3.46, 15.1], [-5.18, 12.08, 6.5], [-6.91, 10.35, 7.43], [-6.91, 12.08, 9.43], [-5.18, 10.36, 10.4], [-6.91, 10.35, 12.34], [-5.18, 12.08, 13.28], [-5.18, 12.08, 16.02], [-3.5, 6.89, 15.1], [-1.73, 5.17, 6.5], [0.0, 6.9, 7.43], [-3.45, 5.17, 9.43], [-1.73, 3.45, 10.4], [0.0, 6.9, 12.34], [-1.73, 5.17, 13.27], [1.74, 5.25, 16.1], [-6.91, 10.35, 15.1], [-1.73, 8.63, 6.5], [-3.45, 6.9, 7.43], [-3.45, 8.63, 9.43], [-1.73, 6.9, 10.4], [-3.45, 6.9, 12.34], [-1.73, 8.63, 13.29], [-1.73, 5.17, 16.01], [-3.47, 10.32, 15.1], [-8.64, 12.08, 6.5], [-6.91, 13.81, 7.43], [0.0, 1.72, 9.43], [-8.63, 10.36, 10.4], [-6.91, 13.81, 12.34], [-8.63, 12.09, 13.3], [-1.74, 8.55, 16.1], [-6.89, 13.84, 15.1], [1.72, 5.17, 6.5], [0.0, 3.45, 7.43], [0.0, 5.17, 9.43], [1.73, 3.45, 10.4], [0.0, 3.45, 12.34], [1.73, 5.17, 13.29], [-8.55, 12.09, 16.11], [0.0, 6.9, 15.09], [-2.1, 7.28, 29.19], [-6.53, 8.24, 29.19], [-3.98, 9.14, 29.36], [-4.66, 6.38, 29.36], [-5.38, 10.55, 27.73], [-3.25, 4.98, 27.73], [-4.32, 7.76, 27.17], [-2.59, 9.49, 27.17], [-6.77, 8.49, 26.73], [-1.86, 7.04, 26.73], [-4.47, 9.64, 25.37], [-4.17, 5.89, 25.37], [-6.91, 10.35, 24.94], [-5.18, 12.08, 24.94], [-5.84, 7.55, 24.44], [-2.8, 7.97, 24.44], [-4.69, 9.86, 22.79], [-3.95, 5.67, 22.79], [-1.4, 6.58, 22.8], [-7.22, 8.95, 22.8], [-2.82, 7.98, 21.22], [-5.83, 7.53, 21.22], [-1.73, 5.17, 20.65], [-0.0, 6.9, 20.62], [-4.19, 5.9, 20.21], [-4.45, 9.61, 20.21], [-1.92, 7.04, 18.89], [-6.77, 8.43, 18.89], [-4.33, 7.74, 18.32], [-2.62, 9.47, 18.31], [-3.31, 4.97, 17.95], [-5.38, 10.5, 17.96], [-7.28, 12.46, 29.19], [-1.35, 3.06, 29.19], [1.2, 3.96, 29.36], [0.52, 1.2, 29.36], [-0.2, 5.37, 27.73], [-8.44, 10.16, 27.73], [0.86, 2.58, 27.17], [2.59, 4.31, 27.17], [-1.59, 3.31, 26.73], [-7.04, 12.22, 26.73], [0.71, 4.46, 25.37], [-9.35, 11.07, 25.37], [-1.73, 5.17, 24.94], [0.0, 6.9, 24.94], [-0.66, 2.37, 24.44], [2.38, 2.79, 24.44], [0.49, 4.68, 22.79], [-9.13, 10.85, 22.79], [-6.59, 11.75, 22.8], [-2.05, 3.76, 22.8], [2.37, 2.81, 21.22], [-0.64, 2.36, 21.22], [-6.91, 10.35, 20.62], [-5.18, 12.08, 20.65], [-9.36, 11.09, 20.21], [0.74, 4.44, 20.21], [-7.04, 12.27, 18.89], [-1.53, 3.31, 18.89], [0.88, 2.61, 18.32], [2.61, 4.32, 18.31], [-8.43, 10.21, 17.96], [-0.14, 5.38, 17.95]], "largest_force_eV_per_A": 0.05}, "notes_on_the_results": {"warnings": ["The joined cell has rearranged, moving an atom of Nb in NbAs by 2.1 Å, and another search could end elsewhere.", "Alone, the slab of NbAs has rearranged, moving an atom of Nb by 2.1 Å, much as in the joined cell. Its bare levels are that slab's, and the work is measured against it.", "The new slab is one more start, and not a search of the face's reconstructions, and the second joined cell is one more placing. A lower joined cell would have a higher work, and could have another line-up and dipole. The comparison with measurements had each search's own bare slabs and joined cell, so it doesn't test a work that is found this way.", "The pairs of endings were ranked before this one was started again, and another could come first if it were too. The standard errors don't allow for that, or for a tie between endings."]}, "run_times": ["structure search with the learned potential PET-MAD and D3 (112 atoms): 140 s on 16 vCPUs (Intel Xeon).", "r²SCAN+rVV10 relaxation of a slab in our DFT code, 7 runs (48 to 112 atoms): 85 to 488 s each on 16 vCPUs (AMD EPYC, Intel Xeon).", "r²SCAN+rVV10 single point of a slab in our DFT code, 7 runs (48 to 112 atoms): 41 to 213 s each on 16 vCPUs (AMD EPYC, Intel Xeon).", "r²SCAN+rVV10 single point of a slab in our DFT code, 2 runs (112 atoms): 165 to 174 s each on 16 vCPUs (Intel Xeon).", "r²SCAN+rVV10 single point of a slab in our DFT code, 3 runs (48 to 64 atoms): 39 to 156 s each on 8 vCPUs (AMD EPYC, Intel Xeon).", "r²SCAN+rVV10 relaxation of a slab in our DFT code (48 atoms): 186 s on 8 vCPUs (Intel Xeon).", "search of a film's placings with the learned potential PET-MAD and D3 (112 atoms): 84 s on 16 vCPUs (AMD EPYC).", "r²SCAN+rVV10 relaxation of a slab in our DFT code (112 atoms): 153 s on 16 vCPUs (AMD EPYC)."]}